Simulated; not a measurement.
{"material": "amorphous B₄₄Si₃₉Ca₁₇ oxide", "nominal_atomic_percent": {"B": 16.86, "Ca": 6.51, "O": 61.69, "Si": 14.94}, "how_its_cells_were_made": "The learned potential PET-MAD-S 1.6 cooled 6 melts of about 100 atoms (starting temperature 3700 to 4500 K) at 100 to 120 K/ps, with its pressure corrected to DFT's, to 45% of their starting temperature, and then to 300 K in a few ps. VASP, in r²SCAN+rVV10 without spin, then relaxed each glass's atoms and volume at 0 K. Springs kept the hot anions from pairing. So fast a quench leaves more disorder than a real glass has, and the composition may really crystallise or unmix.", "caution": "Some of these results are doubtful; see the notes after them.", "cell": "Number 2 of 6. One cell's values scatter about the glass's.", "atoms_in_the_cell": {"B": 18, "Ca": 7, "O": 64, "Si": 15}, "structure": {"method": "A learned potential's quench, last relaxed in r²SCAN+rVV10 by our DFT code.", "cubic_cell_side_angstrom": 11.264, "positions_angstrom": {"B": [[9.03, 2.24, 0.18], [9.62, 2.61, 8.97], [7.28, 7.57, 10.87], [6.75, 5.8, 1.15], [5.6, 8.77, 3.64], [9.89, 0.08, 10.86], [2.01, 5.62, 7.35], [8.43, 0.79, 3.45], [1.69, 5.99, 3.25], [9.21, 9.95, 4.6], [1.92, 2.0, 4.71], [1.62, 9.82, 1.59], [1.39, 8.44, 3.61], [10.96, 5.42, 4.73], [7.6, 2.22, 7.79], [5.33, 3.82, 0.74], [3.28, 10.67, 7.01], [0.02, 4.41, 8.51]], "Ca": [[8.45, 3.97, 3.16], [7.9, 9.93, 1.48], [4.76, 8.67, 0.3], [6.89, 10.74, 9.55], [10.15, 2.46, 5.81], [10.12, 8.74, 9.18], [4.4, 3.7, 3.23]], "O": [[7.51, 2.65, 6.5], [3.54, 0.47, 7.82], [9.17, 10.25, 10.77], [10.1, 4.39, 4.64], [10.09, 8.95, 4.55], [3.91, 4.12, 0.7], [1.25, 8.41, 4.97], [4.24, 2.08, 9.66], [3.09, 6.76, 0.24], [5.5, 2.54, 1.51], [6.59, 2.21, 8.68], [9.37, 2.87, 10.26], [10.96, 5.03, 9.66], [0.98, 10.83, 0.96], [6.52, 3.51, 4.15], [1.11, 9.38, 10.05], [8.61, 7.16, 10.74], [5.03, 4.38, 8.45], [8.48, 10.23, 5.72], [5.94, 4.84, 1.65], [8.19, 9.41, 8.25], [3.22, 8.11, 9.53], [10.66, 6.56, 5.39], [6.99, 8.02, 6.3], [1.48, 9.63, 2.93], [0.7, 7.15, 10.65], [8.84, 1.75, 8.19], [8.97, 1.85, 4.03], [3.1, 5.04, 6.76], [2.75, 5.36, 2.58], [6.23, 10.47, 6.9], [2.9, 2.28, 3.97], [1.98, 6.95, 7.63], [6.85, 0.59, 0.17], [4.88, 3.27, 6.11], [10.98, 0.34, 10.03], [0.98, 5.26, 4.13], [4.46, 7.87, 7.15], [1.45, 7.28, 2.87], [7.99, 5.92, 1.74], [10.36, 5.76, 0.9], [5.86, 1.12, 5.14], [7.3, 0.84, 2.64], [10.83, 8.54, 7.14], [9.59, 1.07, 0.55], [9.36, 8.23, 1.78], [2.28, 0.58, 10.15], [5.8, 8.68, 2.32], [5.14, 7.71, 4.46], [8.11, 2.8, 1.05], [5.99, 3.75, 10.75], [6.83, 8.81, 10.74], [5.58, 5.77, 6.21], [5.9, 9.96, 4.29], [0.95, 4.78, 7.61], [3.85, 10.65, 5.76], [2.54, 9.6, 7.44], [6.37, 6.62, 0.12], [2.46, 8.99, 0.83], [10.54, 3.28, 8.18], [1.44, 4.75, 0.36], [8.98, 10.75, 3.5], [0.93, 1.74, 5.44], [4.66, 10.63, 9.99]], "Si": [[11.02, 8.14, 5.65], [5.41, 3.12, 9.4], [2.87, 5.31, 0.91], [1.08, 10.91, 10.58], [6.85, 1.67, 1.31], [7.56, 9.46, 6.82], [3.05, 8.15, 7.91], [2.06, 8.07, 10.74], [4.65, 4.65, 6.91], [6.23, 2.64, 5.43], [3.74, 0.54, 9.45], [5.43, 10.88, 5.52], [9.17, 6.88, 1.04], [5.53, 7.38, 6.01], [0.25, 5.65, 11.04]]}}, "density": {"method": "The volume that VASP's r²SCAN+rVV10 gave after the learned potential's quench.", "known_error": "It was 4% from the measured density (root mean square) in 45 oxide glasses and dense films.", "g_per_cm3": 2.23}, "thermal_conductivity": {"method": "Calculated by the harmonic theory of Allen and Feldman, in r²SCAN+rVV10 without spin, by our plane-wave PAW DFT code. That relaxed the cell's atoms again at its volume, to 0.003 eV/Å, and found its force constants by perturbation theory, at 500 eV and Γ. They were interpolated to 4×4×4 wavevectors, with the long-ranged forces of the Born charges. A mode's diffusivity sums its couplings to the others by the heat flux, and we gave that sum's delta function a Gaussian's standard deviation of 1.5 meV, which is four spacings of the lower half of the modes. The modes have Bose–Einstein statistics, and the structure is frozen at every temperature. Anharmonicity, the long free paths of sound waves, any electrons' heat and a film's interfaces are left out.", "known_error": "It usually reads low, and it failed its check on films. For about 55 bulk oxide glasses at room temperature, it gave a median 0.8 of the measured value, and 0.65 to 1.1 for eight in ten. About a quarter of those were measured as diffusivities, which we multiplied by our own heat capacities. For 19 oxide and nitride films the median was 0.8 too, but that range was 0.5 to 1.6, and it predicted the changes between one laboratory's films no better than assuming none. In–Zn and In–Ga–Zn oxides read 0.45 to 0.75, and no oxide of Hf or Zr could be checked. Other temperatures are nearly unchecked, and the cold values can be much lower still, as Si₃N₄'s was at 100 K.", "at_300_k_w_per_m_k": 0.668, "along_x_y_and_z_at_300_k_w_per_m_k": [0.736, 0.717, 0.552], "by_temperature_w_per_m_k": {"100 K": 0.363, "150 K": 0.482, "200 K": 0.564, "250 K": 0.623, "300 K": 0.668, "400 K": 0.733, "500 K": 0.776, "600 K": 0.806}}, "dielectric_response": {"method": "Perturbation theory in r²SCAN+rVV10 by our DFT code, on a shifted 2×2×2 mesh, with the ions' part from the harmonic modes at Γ. One soft mode can dominate that part in a cell.", "known_error": "These weren't themselves checked against measurements. In 356 oxide cells both constants were a median 2% above those of a method in VASP, whose static constant erred by about 25% against measured oxides. That one was 1.6 to 1.8 times too high for five of nine films with much La or Zr, and only 0.4 to 0.6 of the four highest measured constants, those of Nb₂O₅, SrTa₂O₆, LaLuO₃ and a bismuth borate.", "electronic_dielectric_constant": 2.29, "static_dielectric_constant": 5.04, "mean_born_charges_e": {"B": 2.18, "Ca": 2.36, "O": -1.61, "Si": 3.17}}, "notes_on_the_results": {"caution": ["In this cell, as last relaxed in r²SCAN+rVV10 by our DFT code, boron has only two neighbours within 2 Å at 1 of 18 sites. The learned potential's fast quench often leaves such atoms, which a real glass needn't have. In r²SCAN+rVV10, cells with them typically have a harmonic mode at 1,800 to 2,100 cm⁻¹, which cells without them lack."]}, "run_times": ["r²SCAN+rVV10 relaxation, perturbation theory with a field and Allen–Feldman sums in our DFT code (104 atoms): 478 s on 16 vCPUs (AMD EPYC)."]}